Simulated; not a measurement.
{"formula": "Bi7Ta3O18", "space_group": "C2/m", "property": "orbital make-up of the electronic states", "method": {"name": "r²SCAN, with Löwdin's projections of the states", "program": "our DFT code", "known_error": "In our tests on 61 crystals, our DFT code and VASP agreed within 0.05 eV on a centre and 1 point on a share nine times in ten, but another choice of orbitals often changes a share by 10 to 60% of itself, and typically moves a centre by 0.1 eV, or by 0.3 for an early metal's d and 0.7 for a metal's p."}, "notes": ["Our DFT code projects the states on free atoms' orbitals, made orthogonal by Löwdin's method, and our own script averages over energy, so counts and shares are approximate.", "A shell's centre is the mean energy of the middle 80% of its filled states, over all its element's atoms, and its marks are the means around their 10% and 90% points. Its count includes its share of the bonds, so a formally empty shell has one too.", "What a shell has below the lowest energy that is counted, as in the 2s bands of N, O and F, is left out, so its count can be short.", "Energies are from the valence-band top, and states are counted down to −12 eV, or −17 for Bi 6s. A shell may have gaps between its marks, so its centre is a mean and needn't be a level. Weight in a distant band can pull a mark far out, and the centre too.", "The shares of the highest filled and the lowest empty state are means over any states that are degenerate with them. Those within 0.3 eV can differ, since a flatter band nearby can outweigh that state.", "The rest of the states lies in shells that aren't named, such as most elements' outer s, or in no orbital, as between the atoms. Most metals' empty p shells aren't projected on, so their neighbours' counts and shares take in part of that weight.", "These states are calculated without spin–orbit coupling, which would split Bi 6p and Ta 5d.", "The remaining notes are on the crystal's structure and ground state.", "With spin–orbit coupling a gap in r²SCAN is usually too narrow, so it needn't be nearer the real one than the gap without."], "caution": "The crystal's structure or ground state is in some doubt; see the notes after the results.", "structure": {"cell": {"a": 32.291, "b": 7.612, "c": 6.66, "beta": 93.68}, "sites": [["Bi", "4i", 0.0514, 0, 0.1482], ["Bi", "4i", 0.1467, 0, 0.819], ["Bi", "4i", 0.2482, 0, 0.5235], ["Bi", "4i", 0.3387, 0, 0.1872], ["Bi", "4i", 0.4441, 0, 0.9039], ["Bi", "8j", 0.1454, 0.2477, 0.3386], ["Ta", "4e", 0.25, 0.25, 0], ["Ta", "8j", 0.0562, 0.2498, 0.6155], ["O", "4h", 0, 0.2228, 0.5], ["O", "4i", 0.0686, 0, 0.5549], ["O", "4i", 0.1159, 0, 0.164], ["O", "4i", 0.1689, 0, 0.5077], ["O", "4i", 0.2652, 0, 0.9595], ["O", "4i", 0.3169, 0, 0.5115], ["O", "4i", 0.3811, 0, 0.929], ["O", "4i", 0.4516, 0, 0.3316], ["O", "8j", 0.0515, 0.198, 0.8924], ["O", "8j", 0.0719, 0.2888, 0.3142], ["O", "8j", 0.1191, 0.2903, 0.642], ["O", "8j", 0.1902, 0.2038, 0.9209], ["O", "8j", 0.2396, 0.2011, 0.2851]], "relaxed_in": "r²SCAN", "starting_structure": "a calculated one from the Materials Project"}, "values": {"filled_shells": {"Bi 6s": {"electrons_per_atom": 1.8, "centre_eV": -8.34, "lower_mark_eV": -10.3, "upper_mark_eV": -1.0}, "Bi 6p": {"electrons_per_atom": 1.3, "centre_eV": -3.91, "lower_mark_eV": -5.5, "upper_mark_eV": -1.6}, "Ta 5d": {"electrons_per_atom": 2.3, "centre_eV": -4.32, "lower_mark_eV": -5.9, "upper_mark_eV": -2.3}, "O 2p": {"electrons_per_atom": 5.0, "centre_eV": -2.91, "lower_mark_eV": -5.6, "upper_mark_eV": -1.1}}, "shares_within_0.3_eV_of_the_valence_band_top_percent": {"O 2p": 75, "Bi 6s": 17, "Bi 6p": 5, "Ta 5d": 2, "the rest": 2}, "shares_within_0.3_eV_of_the_conduction_band_bottom_percent": {"Ta 5d": 50, "Bi 6p": 32, "O 2p": 9, "Bi 6s": 1, "the rest": 7}, "shares_of_the_highest_filled_state_percent": {"O 2p": 73, "Bi 6s": 20, "Bi 6p": 5, "the rest": 2}, "shares_of_the_lowest_empty_state_percent": {"Ta 5d": 53, "Bi 6p": 32, "O 2p": 7, "Bi 6s": 1, "the rest": 8}}, "ground_state": {"method": "r²SCAN", "program": "our DFT code", "energy_above_hull_meV_per_atom": 4, "magnetic_order": "none"}, "notes_on_the_results": {"notes": ["The remaining notes are on the crystal's structure and ground state.", "The ground state's band edges weren't searched for again with spin–orbit coupling, so its gap with that may be too wide.", "Without spin–orbit coupling, a wide gap in r²SCAN of an oxide of Bi is typically within about 10% of the measured edge of absorption."]}, "run_times": {"this_property": ["Our DFT code, r²SCAN single point with density of states (56 atoms, 4×4×4 k-mesh, 576-point k-mesh for the density of states): 5.5 min on 16 vCPUs (AMD EPYC)."]}}